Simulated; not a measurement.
{"formula": "RbSm(CO3)2", "space_group": "C2/c", "property": "large polarons", "method": {"name": "r²SCAN, by Fröhlich's model and Feynman's solution of it, from the band masses, the Born charges and the vibrations at Γ", "program": "our DFT code", "known_error": "In our tests on six simple semiconductors and halides, the electrons' coupling lay within 20% of the value that follows from measurements in five (listed by Devreese, arXiv:cond-mat/0004497) and was half of it in CuCl (whose measured phonon we took from memory), and holes, edges of d or f bands and compounds of Pb, Bi or Po weren't tested; none of those tests used our PAW files with 4f in the core."}, "notes": ["With 4f held in the core, the band edges are those of the other electrons, and the real crystal may have a 4f level between them.", "Masses are in electron masses, at the polar phonons' energy from each band edge, and α is the Fröhlich coupling. The model leaves out short-range forces, which can trap a carrier whatever its α.", "Here k is in the reciprocal vectors of the cell that is given.", "The remaining notes are on the crystal's structure and ground state.", "Sm is calculated as trivalent, with its 4f electrons held in the core, so their moment and levels are left out. Its PAW file is pslibrary's, regenerated with an added f projector that was set by agreement with VASP.", "Sm's empty 4f level may really lie below the conduction band, and narrow the gap.", "The gap in r²SCAN is usually too narrow, unless a real 4f level lies inside it."], "caution": "Some of these results are doubtful; see the notes after them.", "values": {"electron_frohlich_coupling": 4.84, "electron_polaron_binding_meV": 248, "electron_polaron_mass_m_e": 4.7, "hole_frohlich_coupling": 10.2, "hole_polaron_binding_meV": null, "hole_polaron_mass_m_e": null, "mean_longitudinal_polar_phonon_meV": 48}, "structure": {"cell": {"a": 8.803, "b": 9.589, "c": 7.154, "beta": 111.08}, "sites": [["Rb", "4e", 0, 0.1159, 0.25], ["Sm", "4e", 0, 0.5982, 0.25], ["C", "8f", 0.2279, 0.3786, 0.2531], ["O", "8f", 0.0865, 0.3829, 0.107], ["O", "8f", 0.1738, 0.2212, 0.73], ["O", "8f", 0.2407, 0.0212, 0.6198]], "relaxed_in": "r²SCAN", "starting_structure": "a calculated one from the Materials Project"}, "ground_state": {"method": "r²SCAN", "program": "our DFT code", "energy_above_hull_meV_per_atom": 0, "magnetic_order_without_4f_moments": "none"}, "notes_on_the_results": {"notes": ["ε∞ is 2.71 and ε₀ is 7.58, and 1/ε∞ − 1/ε₀, as a mean over directions, is 0.237. The longitudinal polar modes that screen most lie between 21 and 195 meV. One mean stands for them only roughly.", "Electrons, at the zone-boundary point k = (0, 1, 0): the conductivity mass is 1.2, and α uses ⟨√m⟩² = 1.2. Summed over the polar modes, α is 4.84, and with a mean phonon of 48 meV the length √(ħ/2mω) is 8.0 Å. The polaron is bound by 248 meV, and its mass is 4.7.", "Holes, at the zone-boundary point k = (0, 1, 0): the conductivity mass is 4.5, and α uses ⟨√m⟩² = 5.5. Summed over the polar modes, α is 10.20, and with a mean phonon of 48 meV the length √(ħ/2mω) is 3.8 Å. The polaron is bound by 666 meV, and its mass is 2000. With the band's anisotropy, the coupling is taken to add to the polaron's mass as α = 13.18 would in a round band. By direction and band, the masses run from about 2.0 to 22 or more, so one mass stands for them only roughly. The polaron's binding and mass count as no value, since so strongly coupled a carrier may well trap itself and hop, which a large polaron's model doesn't describe."]}, "run_times": {"this_property": ["Our DFT code, r²SCAN DFPT Γ-point phonons, permittivity and Born charges with their ground state (20 atoms, 45 k-points): 7.2 min on 16 vCPUs (Intel Xeon).", "Our DFT code, r²SCAN single point with band energies (20 atoms, 45 k-points, bands at 105 k-points): 11 s on 16 vCPUs (AMD EPYC).", "Our DFT code, r²SCAN single point with band energies, 3 runs (20 atoms, 45 k-points): from 13 s (bands at 6 k-points) to 16 s (bands at 10 k-points) on 4 vCPUs (Intel Xeon), summing to 44 s.", "Together these used 2.0 vCPU-hours."]}}